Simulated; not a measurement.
{"formula": "BaSrZr2O6", "space_group": "Cmmm", "property": "band gap", "method": {"name": "HSE06, without phonons or spin–orbit coupling, but for the values that name the coupling", "program": "dft"}, "notes": ["Coordinates of k are in the reciprocal axes of the conventional cell."], "values": {"band_gap_eV": 4.69, "gap_type": "indirect", "valence_top_at": "zone-boundary point k = (0, 0, 0.5)", "conduction_bottom_at": "Γ", "least_direct_gap_eV": 4.97, "least_direct_gap_at": "Γ", "band_gap_with_spin_orbit_eV": 4.67}, "structure": {"cell": {"a": 8.279, "b": 8.332, "c": 4.196}, "sites": [["Ba", "2a", 0, 0, 0], ["Sr", "2b", 0.5, 0, 0], ["Zr", "4f", 0.25, 0.25, 0.5], ["O", "4e", 0.25, 0.25, 0], ["O", "4h", 0.2881, 0, 0.5], ["O", "4j", 0, 0.218, 0.5]], "relaxed_in": "r²SCAN", "starting_structure": "a calculated one from the Materials Project"}, "ground_state": {"method": "r²SCAN", "program": "dft", "energy_above_hull_meV_per_atom": 22, "band_gap_eV": 3.74, "magnetic_order": "none"}, "notes_on_the_results": {"notes": ["The gap with spin–orbit coupling is HSE06's, less the 0.02 eV that the coupling takes from the gap in r²SCAN on this structure."], "on_the_method": {"known_error": "In our tests on crystals other than halides to which it gave 4 to 6 eV, HSE06 missed 14 measured band gaps by 0.4 eV on average, nearly always too narrow, and 28 edges of absorption by as much, either way."}}, "run_times": {"this_property": ["HSE06 single point with band energies (10 atoms, 54 k-points, bands at 7 k-points): 14 s on 16 vCPUs (AMD EPYC).", "r²SCAN+SOC single point with band energies (10 atoms, 64 k-points, with a search for the band edges over many further k-points): 11 s on 16 vCPUs (AMD EPYC).", "Together these used 6.7 vCPU-minutes.", "Of these, the runs added for a study of the band edges with spin–orbit coupling (methods run: r²SCAN+SOC) used 2.9 vCPU-minutes.", "A calculation may also rest on runs that weren't added for it."]}}